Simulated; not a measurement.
{"formula": "Y2ScAuN", "space_group": "P4/mmm", "property": "plasma frequency and Fermi velocity", "method": {"name": "r²SCAN", "program": "The DFT code and BoltzTraP2 26.3.1", "known_error": "In our tests on 28 metals, its plasma frequencies missed the measured ones by 13% in the median and were mostly too high, most of all in the magnets Fe and FeSn, at 1.7 and 2.6 times the measured."}, "notes": ["BoltzTraP2 interpolated the bands from 200 irreducible k-points. The sums over the Fermi surface are at 300 K, without spin–orbit coupling. The plasma frequency is Drude's, unscreened. All electrons are taken to have one mean free path λ, which isn't calculated. Correlations that make electrons heavier are left out."], "values": {"plasma_frequency_eV": 2.71, "rms_fermi_velocity_1e5_m_per_s": 3.49, "resistivity_times_mean_free_path_1e-16_ohm_m2": 26.7, "lowest_plasma_frequency_eV": 1.83, "highest_plasma_frequency_eV": 3.92, "resistivity_times_mean_free_path_along_best_axis_1e-16_ohm_m2": 14.3, "resistivity_times_mean_free_path_along_worst_axis_1e-16_ohm_m2": 46.8}, "structure": {"cell": {"a": 4.829, "c": 4.261}, "sites": [["Y", "2e", 0, 0.5, 0.5], ["Sc", "1a", 0, 0, 0], ["Au", "1c", 0.5, 0.5, 0], ["N", "1b", 0, 0, 0.5]], "relaxed_in": "r²SCAN", "starting_structure": "a calculated one from the Alexandria database"}, "ground_state": {"method": "r²SCAN", "program": "dft", "energy_above_hull_meV_per_atom": 100, "magnetic_order": "none"}, "notes_on_the_results": {"notes": ["The plasma frequency is 1.83 eV in the ab plane and 3.92 along c, with a root mean square of 2.71. On their own k-mesh, these sums have 0.46 states per eV and atom at the Fermi level.", "The resistivity times λ is 46.8 × 10⁻¹⁶ Ω m² in the ab plane and 14.3 along c, with a harmonic mean of 26.7."]}, "run_times": {"this_property": ["r²SCAN single point with band energies, 3 runs (5 atoms, 432 k-points): from 8 s (bands at 80 k-points) to 12 s (bands at 320 k-points) on 4 vCPUs (AMD EPYC), summing to 32 s.", "BoltzTraP2, band interpolation and Boltzmann transport, 2 runs (5 atoms, 5 bands): 4 s (80 irreducible k-points) and 4 s (200 irreducible k-points) on 4 vCPUs (Intel Xeon).", "Together these used 2.7 vCPU-minutes."]}}